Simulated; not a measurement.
{"formula": "Cu6ZnIn", "space_group": "Pmm2", "property": "orbital make-up of the electronic states", "method": {"name": "r²SCAN, with Löwdin's projections of the states", "program": "our DFT code", "known_error": "In our tests on 61 crystals, our DFT code and VASP agreed within 0.05 eV on a centre and 1 point on a share nine times in ten, but another choice of orbitals often changes a share by 10 to 60% of itself, and typically moves a centre by 0.1 eV, or by 0.3 for an early metal's d and 0.7 for a metal's p."}, "notes": ["Our DFT code projects the states on free atoms' orbitals, made orthogonal by Löwdin's method, and our own script averages over energy, so counts and shares are approximate.", "A shell's centre is the mean energy of the middle 80% of its filled states, over all its element's atoms, and its marks are the means around their 10% and 90% points. Its count includes its share of the bonds, so a formally empty shell has one too.", "In our tests against measurement (in arXiv:1505.05245 and arXiv:2007.11150), r²SCAN put the d states of Zn and Cd 1.6 to 3.2 eV too high.", "Energies are from the Fermi level, and states are counted down to −12 eV, or −17 for Zn 3d, In 5s and In 5p. A shell may have gaps between its marks, so its centre is a mean and needn't be a level. Weight in a distant band can pull a mark far out, and the centre too.", "Densities of states are of both spins, and are converged to about 5%, except beside narrow peaks and in dips. Those at the Fermi level are averaged over about 0.1 eV, so beside a steep edge they take in its tail.", "These states are calculated without spin–orbit coupling, which would split In 5p."], "caution": "Some of these results are doubtful; see the notes after them.", "structure": {"cell": {"a": 4.272, "b": 5.356, "c": 4.498}, "sites": [["Cu", "1a", 0, 0, 0], ["Cu", "1d", 0.5, 0.5, 0.3734], ["Cu", "2g", 0, 0.2644, 0.5347], ["Cu", "2h", 0.5, 0.2642, 0.8698], ["Zn", "1b", 0, 0.5, 0.0339], ["In", "1c", 0.5, 0, 0.3701]], "relaxed_in": "r²SCAN", "starting_structure": "a calculated one from the Alexandria database"}, "values": {"filled_shells": {"Cu 3d": {"electrons_per_atom": 9.8, "centre_eV": -3.24, "lower_mark_eV": -4.5, "upper_mark_eV": -2.2}, "Zn 3d": {"electrons_per_atom": 10.0, "centre_eV": -7.61, "lower_mark_eV": -7.8, "upper_mark_eV": -7.0}, "In 5s": {"electrons_per_atom": 1.3, "centre_eV": -6.7, "lower_mark_eV": -9.5, "upper_mark_eV": -1.4}, "In 5p": {"electrons_per_atom": 3.0, "centre_eV": -3.87, "lower_mark_eV": -7.4, "upper_mark_eV": -0.7}}, "states_at_the_fermi_level_per_eV_per_atom": 0.28, "mean_states_per_eV_per_atom_in_ranges_from_the_fermi_level": {"−1.5 to 0 eV": 0.33, "−0.3 to 0 eV": 0.28, "0 to 0.3 eV": 0.28, "0 to 1.5 eV": 0.26}, "shares_at_the_fermi_level_percent": {"Cu 3d": 23, "In 5p": 20, "In 5s": 4, "the rest": 53}, "states_at_the_fermi_level_per_eV_per_atom_of_its_element": {"Cu 3d": 0.086, "Zn 3d": 0.007, "In 5s": 0.092, "In 5p": 0.43}}, "ground_state": {"method": "r²SCAN", "program": "our DFT code", "energy_above_hull_meV_per_atom": 28, "magnetic_order": "none"}, "notes_on_the_results": {"notes": ["Within 1.5 eV of the Fermi level the density of states, per eV and atom and averaged over about 0.1 eV, is highest (0.39) at −1.20 eV. Within 1.5 eV of the Fermi level it is lowest (0.20) at the upper end of that range.", "The rest of the states lies in shells that aren't named, such as most elements' outer s, or in no orbital, as between the atoms. At the Fermi level it is so large that the named shells are a poor description. Most metals' empty p shells aren't projected on, so their neighbours' counts and shares take in part of that weight."]}, "run_times": {"this_property": ["Our DFT code, r²SCAN single point with density of states (8 atoms, 448 k-points, 2,700-point k-mesh for the density of states): 43 s on 16 vCPUs (AMD EPYC)."]}}